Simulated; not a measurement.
{"formula": "Y3Al5O12", "space_group": "Ia-3d", "property": "a dopant's or impurity's charge states, levels and formation energy", "of": {"defect": "Rh on Al's site", "site": ["Al", "16a", 0, 0, 0]}, "series": ["Guests on Al's site in Y3Al5O12 (Ia-3d)", "Rh on Al's site in different crystals"], "results": {"r²SCAN": {"method": {"name": "r²SCAN supercell at one k-point, searched from several starting structures in PBEsol, corrected for its size, and set against HSE06's band edges, with the energies of the states that are stable or nearly so from a larger supercell of 160 atoms", "program": "VASP 6.6.1 for the supercells and the alignment of the band edges, and our DFT code for the host's permittivities, gap in HSE06 and competing phases, with our own scripts for the search, the relaxations and the size correction", "known_error": "As it's run here, against 33 measured levels of 4d and 5d metals on a site (21 in Si or Ge), this method was 0.18 eV off on average, or 14% of the gap (35% at worst), and mostly too high, where guessing mid-gap is 26% off. Any that it didn't find in the gap (5) count as at its edge. That passed our mark. The tests of the method as it's run here weren't blind: the calculation, and our rules for which values count, were refined after results on those cases had been seen, though nothing was fitted to them. Formation energies were checked only for 8 interstitial 3d metals in Si, and were 0.43 eV (16%) from measured ones on average, and mostly too low.", "formation_energies": "They are VASP's, all lowered by 0.11 eV, which is our DFT code's difference from it on single points at a charge of 0, each with its own elements. That is because VASP's PAW files here are lighter. At a charge of +3 the shifted energy still lies about 0.10 eV above our DFT code's."}, "values": {"host_band_gap_in_HSE06_eV": 6.25, "stable_charges": [3, 2, 1, 0, -1, -2], "further_charges_may_be_stable": true, "transition_levels": [{"charges": "+3/+2", "above_valence_band_eV": 0.24, "below_conduction_band_eV": 6.02}, {"charges": "+2/+1", "above_valence_band_eV": 1.05, "below_conduction_band_eV": 5.2}, {"charges": "+1/0", "above_valence_band_eV": 2.09, "below_conduction_band_eV": 4.16}, {"charges": "0/-1", "above_valence_band_eV": 5.05, "below_conduction_band_eV": 1.2}, {"charges": "-1/-2", "above_valence_band_eV": 5.52, "below_conduction_band_eV": 0.74}], "formation_energy_with_fermi_level_at_valence_band_top_eV": {"+3": -3.03, "+2": -2.79, "+1": -1.74, "0": 0.35, "-1": 5.41, "-2": 10.92}, "formation_energy_with_fermi_level_in_mid_gap_eV": 0.35, "growth_for_these_energies": {"favours_the_defect": "most", "chemical_potentials_from_elements_at_0_K_eV": {"Rh": -0.43, "Al": -6.49}, "in_equilibrium_with": ["solid AlRhO₃ from our own calculations", "solid YRhO₃ from the Materials Project"]}, "unpaired_electrons": {"+3": 3, "+2": 2, "+1": 1, "0": 0, "-1": 1, "-2": 2}, "capture_of_a_carrier": {"charge_before": 1, "captures": "electron", "zero_phonon_line_eV": 4.16, "relaxation_energy_eV": 0.84, "mean_phonon_energy_meV": 80, "huang_rhys_factor": 10.4, "classical_barrier_to_nonradiative_capture_eV": 3.32, "emission_peak_if_radiative_eV": 3.33, "emission_width_at_300_K_eV": 0.64}}, "bader_charges": {"method": "Bader's partition of r²SCAN's density in our DFT code, on VASP's structures and spins, in units of e. They are usually much smaller than formal charges.", "by_the_cell's_charge": {"+3": {"guest": 2.01, "atom_that_it_replaces": 2.61, "nearest_neighbours": [{"element": "O", "count": 6, "mean_charge": -1.25, "in_the_perfect_crystal": -1.64}]}, "+2": {"guest": 1.9, "atom_that_it_replaces": 2.61, "nearest_neighbours": [{"element": "O", "count": 6, "mean_charge": -1.31, "in_the_perfect_crystal": -1.64}]}, "+1": {"guest": 1.7, "atom_that_it_replaces": 2.61, "nearest_neighbours": [{"element": "O", "count": 6, "mean_charge": -1.38, "in_the_perfect_crystal": -1.64}]}, "0": {"guest": 1.38, "atom_that_it_replaces": 2.61, "nearest_neighbours": [{"element": "O", "count": 6, "mean_charge": -1.44, "in_the_perfect_crystal": -1.64}]}, "−1": {"guest": 1.02, "atom_that_it_replaces": 2.61, "nearest_neighbours": [{"element": "O", "count": 6, "mean_charge": -1.5, "in_the_perfect_crystal": -1.64}]}, "−2": {"guest": 0.63, "atom_that_it_replaces": 2.61, "nearest_neighbours": [{"element": "O", "count": 6, "mean_charge": -1.54, "in_the_perfect_crystal": -1.64}]}}}, "second_code": {"method": "Our DFT code repeated the stable states in r²SCAN as single points on VASP's structures and spins, with its own PAW files and its own energies of the elements. It then searched each for a lower electronic state, with the spin free and the atoms held. The structures, the band edges, any change in a larger supercell and any hydrogen-like estimate are taken from the first calculation, so those aren't checked.", "levels_above_valence_band": {"(+3/+2)": {"VASP_eV": 0.24, "dft_eV": 0.26, "difference_as_percent_of_the_gap": 0.4}, "(+2/+1)": {"VASP_eV": 1.05, "dft_eV": 1.09, "difference_as_percent_of_the_gap": 0.5}, "(+1/0)": {"VASP_eV": 2.09, "dft_eV": 2.13, "difference_as_percent_of_the_gap": 0.7}, "(0/−1)": {"VASP_eV": 5.05, "dft_eV": 5.04, "difference_as_percent_of_the_gap": -0.3}, "(−1/−2)": {"VASP_eV": 5.52, "dft_eV": 5.46, "difference_as_percent_of_the_gap": -0.8}}, "formation_energy_from_the_elements_in_mid_gap": {"VASP_eV": 6.53, "dft_eV": 6.42, "difference_as_percent": -1.7}, "search_by_charge": {"+3": "It found no state more than 0.05 eV lower.", "+2": "It found no state more than 0.05 eV lower.", "+1": "It found no state more than 0.05 eV lower.", "0": "It found no state more than 0.05 eV lower.", "−1": "It found no state more than 0.05 eV lower.", "−2": "It found no state more than 0.05 eV lower."}}, "g0w0": {"method": "Our DFT code ran G₀W₀ from r²SCAN, without spin–orbit coupling, on the host's own cell, with a k-mesh of 2×2×2, and on the defect's closed shells, with the supercell's 80 sites and one k-point. A closed shell's quasiparticle gives the level with the atoms held, and our own code corrects that for the cell's size, taking its charge as a point. VASP's energy of the relaxation that follows is added where an electron leaves, and subtracted where one arrives. A level that takes several electrons at once is the mean of its steps. These levels weren't converged in the cell's size or checked against measurements, and a d or f level can depend strongly on the functional from which G₀W₀ starts.", "host's_gap_eV": 7.38, "levels": {"(+1/0)": {"r²SCAN's_level_as_percent_of_HSE06's_gap": 33, "G₀W₀'s_level_above_its_valence_band_eV": 2.48, "as_percent_of_its_gap": 34, "steps": [{"from_charge": 0, "to_charge": 1, "G₀W₀'s_level_with_the_atoms_held_eV": 1.68, "r²SCAN's_relaxation_energy_eV": 0.82, "change_in_a_larger_supercell_eV": -0.02}]}, "(0/−1)": {"r²SCAN's_level_as_percent_of_HSE06's_gap": 81, "G₀W₀'s_level_above_its_valence_band_eV": 5.61, "as_percent_of_its_gap": 76, "steps": [{"from_charge": 0, "to_charge": -1, "G₀W₀'s_level_with_the_atoms_held_eV": 6.85, "r²SCAN's_relaxation_energy_eV": 1.2, "change_in_a_larger_supercell_eV": -0.05}]}}}}, "HSE06": {"method": {"name": "HSE06 supercell at one k-point, with the atoms relaxed from where r²SCAN left them after a search in PBEsol, and also from where the other hybrid did, and corrected for its size, with r²SCAN's changes of energy in a larger supercell of 160 atoms", "program": "Our DFT code, after the semilocal runs in VASP 6.6.1, with our own scripts for the search, the relaxations and the size correction", "known_error": "As it's run here, against 33 measured levels of 4d and 5d metals on a site (21 in Si or Ge), this method was 0.12 eV off on average, or 10% of the gap (32% at worst), and mostly too high, where guessing mid-gap is 26% off. Any that it didn't find in the gap (6) count as at its edge. That passed our mark. The tests of the method as it's run here weren't blind: the calculation, and our rules for which values count, were refined after results on those cases had been seen, though nothing was fitted to them."}, "values": {"host_band_gap_eV": 6.28, "stable_charges": [2, 1, 0, -1, -2], "transition_levels": [{"charges": "+2/+1", "above_valence_band_eV": 0.55, "below_conduction_band_eV": 5.73}, {"charges": "+1/0", "above_valence_band_eV": 1.82, "below_conduction_band_eV": 4.46}, {"charges": "0/-1", "above_valence_band_eV": 4.93, "below_conduction_band_eV": 1.36}, {"charges": "-1/-2", "above_valence_band_eV": 5.5, "below_conduction_band_eV": 0.78}], "capture_of_a_carrier": {"charge_before": 1, "captures": "electron", "zero_phonon_line_eV": 4.46, "relaxation_energy_eV": 0.86, "mean_phonon_energy_meV": 82, "huang_rhys_factor": 10.5, "classical_barrier_to_nonradiative_capture_eV": 3.77, "emission_peak_if_radiative_eV": 3.6, "emission_width_at_300_K_eV": 0.65}}}, "DD-RSH-CAM": {"method": {"name": "DD-RSH-CAM supercell at one k-point, with the atoms relaxed from where r²SCAN left them after a search in PBEsol, and corrected for its size, with r²SCAN's changes of energy in a larger supercell of 160 atoms", "program": "Our DFT code, after the semilocal runs in VASP 6.6.1, with our own scripts for the search, the relaxations and the size correction", "known_error": "As it's run here, against 31 measured levels of 4d and 5d metals on a site (21 in Si or Ge), this method was 0.17 eV off on average, or 13% of the gap (32% at worst), and mostly too high, where guessing mid-gap is 25% off. Any that it didn't find in the gap (6) count as at its edge. That passed our mark. It gave no value for 2 more. The tests of the method as it's run here weren't blind: the calculation, and our rules for which values count, were refined after results on those cases had been seen, though nothing was fitted to them."}, "values": {"host_band_gap_eV": 8.08, "stable_charges": null, "transition_levels": [{"charges": "+2/+1", "above_valence_band_eV": 1.3, "below_conduction_band_eV": 6.78}, {"charges": "+1/0", "above_valence_band_eV": 2.69, "below_conduction_band_eV": 5.38}, {"charges": "0/-1", "above_valence_band_eV": 5.88, "below_conduction_band_eV": 2.2}, {"charges": "-1/-2", "above_valence_band_eV": 6.49, "below_conduction_band_eV": 1.59}], "capture_of_a_carrier": {"charge_before": 1, "captures": "electron", "zero_phonon_line_eV": 5.38, "relaxation_energy_eV": 0.98, "mean_phonon_energy_meV": 87, "huang_rhys_factor": 11.2, "classical_barrier_to_nonradiative_capture_eV": 4.93, "emission_peak_if_radiative_eV": 4.4, "emission_width_at_300_K_eV": 0.71}}}}, "agreement": "The functionals r²SCAN and HSE06 agree that this defect can turn positive (a donor level) or negative (an acceptor level), but not on its charges: in r²SCAN it is stable at a charge of +3, +2, +1, 0, −1 and −2; in HSE06 at +2, +1, 0, −1 and −2. A level counts here however deep it is, and needn't dope the crystal. Further charges may be stable in r²SCAN. The defect has no settled list of charges in DD-RSH-CAM. Of the levels that can be compared, (+2/+1) differs most: r²SCAN, HSE06 and DD-RSH-CAM put it 17%, 9% and 16% of the way up their gaps, and differ by 8% of the gap. These results aren't independent: the hybrids start from r²SCAN's structures and spins, or from each other's, and try no other charge, and r²SCAN takes HSE06's band edges. At a charge of +4 their spins differ, with a net moment of 0 μB in r²SCAN, 4 μB in HSE06 and 4 μB in DD-RSH-CAM.", "formation_energy_from_the_elements_in_mid_gap": {"about": "The guest comes from its element at 0 K, and any atom that it replaces returns to its own, so no compound limits their chemical potentials. The Fermi level is in the middle of HSE06's gap, and each method has its own lowest charge there. The elements have r²SCAN's structures and magnetic orders in each method, but for weak moments and moves worth under 0.05 eV, and any change that r²SCAN found in a larger supercell is added in each. Unless it's noted otherwise, the r²SCAN and rev-vdW-DF2 values are VASP's, shifted by our DFT code's difference from it on single points in r²SCAN. The HSE06 value comes from the same code and supercells as its levels, with no dispersion forces. The rev-vdW-DF2 value comes from single points in VASP on r²SCAN's structures and spins, at each charge within 0.5 eV of the lowest in r²SCAN. HSE06's and rev-vdW-DF2's formation energies haven't been checked against measurements. HSE06's value rests on elemental Rh, and a hybrid is poorly suited to a metal with partly filled d bands.", "r²SCAN": {"program": "VASP, shifted towards our DFT code", "charge": 0, "energy_eV": 6.42}, "HSE06": {"program": "our DFT code", "charge": 0, "energy_eV": 5.78, "by_charge_with_fermi_level_at_valence_band_top_eV": {"+2": 3.41, "+1": 3.96, "0": 5.78, "−1": 10.71, "−2": 16.21}}, "rev-vdW-DF2": {"program": "VASP, shifted towards our DFT code", "charge": 0, "energy_eV": 6.47}, "agreement": {"on_the_sign": "they agree", "spread_eV": 0.69, "spread_as_percent_of_the_mean_size": 11}}, "explaining_quantities": {"about": "These are for the first supercell, and the charges that came out stable, except those whose energy is only an estimate. Each functional relaxes from the last one's structure, and stops once it's predicted to gain under 8 meV more (16 in r²SCAN, after its first step), so distances may be a few hundredths of an Å off its own minimum, or still the last one's. One k-point can split bonds that should be equal, by as much as 6% for a soft centre in a narrow gap, and so a splitting of that size doesn't show a real distortion. A guest's move off its site may be false too. Orbitals are Kohn–Sham ones at the supercell's one k-point, which misses the band edges, and count from that functional's own valence-band top with no correction for the cell's charge, so they aren't transition levels. The nearest atoms needn't all be bonded.", "host_band_edges_on_r²SCAN's_structure_with_the_mean_potentials_aligned": {"r²SCAN": {"valence_band_top_eV": 0.0, "conduction_band_bottom_eV": 5.12}, "HSE06": {"valence_band_top_eV": -0.83, "conduction_band_bottom_eV": 5.42}}, "host_static_permittivity_in_r²SCAN_principal_values": [11.2, 11.2, 11.2], "r²SCAN": {"moments_and_shares": "within VASP's atomic spheres", "nearest_atoms_of_the_replaced_atom_Å": {"O": [1.92, 1.92, 1.92, 1.92, 1.92, 1.92]}, "by_charge": {"+3": {"nearest_atoms_Å": {"O": [1.94, 1.94, 1.94, 1.94, 1.94, 1.94]}, "guest_off_its_site_Å": 0.0, "largest_move_of_a_host_atom_Å": 0.13, "the_cell's_moment_μB": 3, "moment_on_the_guest_μB": 1.38, "highest_filled_orbital": {"eV": -0.18, "percent_on_the_guest": 0}, "lowest_empty_orbital": {"eV": 0.05, "percent_on_the_guest": 45}}, "+2": {"nearest_atoms_Å": {"O": [1.96, 1.96, 1.96, 1.96, 1.96, 1.96]}, "guest_off_its_site_Å": 0.0, "largest_move_of_a_host_atom_Å": 0.1, "the_cell's_moment_μB": 2, "moment_on_the_guest_μB": 1.19, "highest_filled_orbital": {"eV": 0.15, "percent_on_the_guest": 49}, "lowest_empty_orbital": {"eV": 0.64, "percent_on_the_guest": 59}}, "+1": {"nearest_atoms_Å": {"O": [1.98, 1.98, 1.99, 1.99, 2.02, 2.02]}, "guest_off_its_site_Å": 0.0, "largest_move_of_a_host_atom_Å": 0.1, "the_cell's_moment_μB": 1, "moment_on_the_guest_μB": 0.72, "highest_filled_orbital": {"eV": 0.79, "percent_on_the_guest": 62}, "lowest_empty_orbital": {"eV": 1.27, "percent_on_the_guest": 69}}, "0": {"nearest_atoms_Å": {"O": [2.05, 2.05, 2.05, 2.05, 2.05, 2.05]}, "guest_off_its_site_Å": 0.0, "largest_move_of_a_host_atom_Å": 0.14, "the_cell's_moment_μB": 0, "highest_filled_orbital": {"eV": 1.58, "percent_on_the_guest": 73}, "lowest_empty_orbital": {"eV": 4.54, "percent_on_the_guest": 68}}, "-1": {"nearest_atoms_Å": {"O": [2.1, 2.1, 2.11, 2.1, 2.3, 2.3]}, "guest_off_its_site_Å": 0.0, "largest_move_of_a_host_atom_Å": 0.39, "the_cell's_moment_μB": 1, "moment_on_the_guest_μB": 0.82, "highest_filled_orbital": {"eV": 3.58, "percent_on_the_guest": 72}, "lowest_empty_orbital": {"eV": 4.71, "percent_on_the_guest": 72}}, "-2": {"nearest_atoms_Å": {"O": [2.26, 2.26, 2.26, 2.31, 2.31, 2.32]}, "guest_off_its_site_Å": 0.13, "largest_move_of_a_host_atom_Å": 0.44, "the_cell's_moment_μB": 2, "moment_on_the_guest_μB": 1.72, "highest_filled_orbital": {"eV": 3.73, "percent_on_the_guest": 75}, "lowest_empty_orbital": {"eV": 5.45, "percent_on_the_guest": 2}}}}, "HSE06": {"moments_and_shares": "Hirshfeld's and Voronoi's, in our DFT code", "nearest_atoms_of_the_replaced_atom_Å": {"O": [1.93, 1.93, 1.92, 1.93, 1.93, 1.93]}, "by_charge": {"+2": {"nearest_atoms_Å": {"O": [1.94, 1.94, 1.94, 1.94, 1.94, 1.94]}, "guest_off_its_site_Å": 0.0, "largest_move_of_a_host_atom_Å": 0.1, "the_cell's_moment_μB": 2, "moment_on_the_guest_μB": 1.2, "highest_filled_orbital": {"eV": -0.15, "percent_on_the_guest": 18}, "lowest_empty_orbital": {"eV": 1.59, "percent_on_the_guest": 54}}, "+1": {"nearest_atoms_Å": {"O": [1.96, 1.96, 1.98, 1.98, 2.01, 2.01]}, "guest_off_its_site_Å": 0.0, "largest_move_of_a_host_atom_Å": 0.09, "the_cell's_moment_μB": 1, "moment_on_the_guest_μB": 0.72, "highest_filled_orbital": {"eV": 0.47, "percent_on_the_guest": 47}, "lowest_empty_orbital": {"eV": 2.58, "percent_on_the_guest": 65}}, "0": {"nearest_atoms_Å": {"O": [2.03, 2.03, 2.03, 2.03, 2.03, 2.03]}, "guest_off_its_site_Å": 0.0, "largest_move_of_a_host_atom_Å": 0.11, "the_cell's_moment_μB": 0, "highest_filled_orbital": {"eV": 1.42, "percent_on_the_guest": 61}, "lowest_empty_orbital": {"eV": 6.19, "percent_on_the_guest": 52}}, "-1": {"nearest_atoms_Å": {"O": [2.08, 2.08, 2.08, 2.08, 2.28, 2.28]}, "guest_off_its_site_Å": 0.0, "largest_move_of_a_host_atom_Å": 0.38, "the_cell's_moment_μB": 1, "moment_on_the_guest_μB": 0.78, "highest_filled_orbital": {"eV": 3.51, "percent_on_the_guest": 59}, "lowest_empty_orbital": {"eV": 6.47, "percent_on_the_guest": 51}}, "-2": {"nearest_atoms_Å": {"O": [2.26, 2.26, 2.26, 2.29, 2.29, 2.29]}, "guest_off_its_site_Å": 0.09, "largest_move_of_a_host_atom_Å": 0.41, "the_cell's_moment_μB": 2, "moment_on_the_guest_μB": 1.65, "highest_filled_orbital": {"eV": 3.81, "percent_on_the_guest": 65}, "lowest_empty_orbital": {"eV": 6.62, "percent_on_the_guest": 1}}}}, "DD-RSH-CAM": {"moments_and_shares": "Hirshfeld's and Voronoi's, in our DFT code", "nearest_atoms_of_the_replaced_atom_Å": {"O": [1.92, 1.92, 1.92, 1.92, 1.92, 1.92]}, "by_charge": {"+4": {"is_settled": false, "nearest_atoms_Å": {"O": [1.9, 1.9, 1.91, 1.91, 1.93, 1.93]}, "guest_off_its_site_Å": 0.04, "largest_move_of_a_host_atom_Å": 0.19, "the_cell's_moment_μB": 4, "moment_on_the_guest_μB": 1.38, "highest_filled_orbital": {"eV": -0.19, "percent_on_the_guest": 5}, "lowest_empty_orbital": {"eV": 3.73, "percent_on_the_guest": 60}}, "+2": {"is_settled": false, "nearest_atoms_Å": {"O": [1.91, 1.91, 1.91, 1.91, 1.92, 1.92]}, "guest_off_its_site_Å": 0.0, "largest_move_of_a_host_atom_Å": 0.11, "the_cell's_moment_μB": 2, "moment_on_the_guest_μB": 1.37, "highest_filled_orbital": {"eV": -0.17, "percent_on_the_guest": 0}, "lowest_empty_orbital": {"eV": 3.61, "percent_on_the_guest": 60}}, "+1": {"is_settled": false, "nearest_atoms_Å": {"O": [1.94, 1.94, 1.96, 1.96, 1.98, 1.99]}, "guest_off_its_site_Å": 0.0, "largest_move_of_a_host_atom_Å": 0.08, "the_cell's_moment_μB": 1, "moment_on_the_guest_μB": 0.8, "highest_filled_orbital": {"eV": 0.22, "percent_on_the_guest": 38}, "lowest_empty_orbital": {"eV": 4.83, "percent_on_the_guest": 69}}, "0": {"is_settled": false, "nearest_atoms_Å": {"O": [2.02, 2.02, 2.02, 2.02, 2.02, 2.02]}, "guest_off_its_site_Å": 0.0, "largest_move_of_a_host_atom_Å": 0.11, "the_cell's_moment_μB": 0, "highest_filled_orbital": {"eV": 1.02, "percent_on_the_guest": 55}, "lowest_empty_orbital": {"eV": 8.26, "percent_on_the_guest": 21}}, "-1": {"is_settled": false, "nearest_atoms_Å": {"O": [2.08, 2.08, 2.08, 2.08, 2.29, 2.29]}, "guest_off_its_site_Å": 0.0, "largest_move_of_a_host_atom_Å": 0.38, "the_cell's_moment_μB": 1, "moment_on_the_guest_μB": 0.81, "highest_filled_orbital": {"eV": 3.24, "percent_on_the_guest": 55}, "lowest_empty_orbital": {"eV": 8.39, "percent_on_the_guest": 1}}, "-2": {"is_settled": false, "nearest_atoms_Å": {"O": [2.29, 2.29, 2.29, 2.29, 2.29, 2.29]}, "guest_off_its_site_Å": 0.01, "largest_move_of_a_host_atom_Å": 0.4, "the_cell's_moment_μB": 2, "moment_on_the_guest_μB": 1.71, "highest_filled_orbital": {"eV": 3.51, "percent_on_the_guest": 81}, "lowest_empty_orbital": {"eV": 8.44, "percent_on_the_guest": 0}}}}}, "structure": {"host": {"relaxed_in": "r²SCAN", "relaxed_by": "our DFT code", "cell": {"a": 12.01}, "sites": [["Y", "24c", 0.125, 0, 0.25], ["Al", "16a", 0, 0, 0], ["Al", "24d", 0.375, 0, 0.25], ["O", "96h", 0.0307, 0.0504, 0.649]], "starting_structure": "a measured one from the Crystallography Open Database"}, "defect_in_r²SCAN": {"supercell_vectors_Å": [[6.005, 6.005, -6.005], [6.005, 6.005, 6.005], [6.005, -6.005, -6.005]], "the_16_nearest_atoms_from_the_guest_by_charge_Å": {"+3": [["O", 0.61, 1.8, -0.39], ["O", -0.61, -1.8, 0.39], ["O", 0.39, -0.61, -1.8], ["O", -0.39, 0.61, 1.8], ["O", -1.8, 0.38, -0.62], ["O", 1.8, -0.39, 0.62], ["Al", 3.06, -1.54, -0.03], ["Al", -3.06, 1.54, 0.03], ["Al", -0.03, 3.06, -1.54], ["Al", 1.54, 0.03, -3.06], ["Al", -1.54, -0.03, 3.06], ["Al", 0.03, -3.06, 1.54], ["Y", -1.54, -0.02, -3.12], ["Y", 1.54, 0.01, 3.12], ["Y", 3.12, 1.54, 0.02], ["Y", -3.12, -1.54, -0.01]], "+2": [["O", 0.38, -0.61, -1.82], ["O", -1.82, 0.37, -0.61], ["O", 1.82, -0.37, 0.62], ["O", -0.38, 0.61, 1.82], ["O", -0.61, -1.82, 0.37], ["O", 0.62, 1.82, -0.37], ["Al", -0.03, 3.05, -1.53], ["Al", 0.02, -3.05, 1.54], ["Al", 1.54, 0.03, -3.05], ["Al", 3.05, -1.53, -0.03], ["Al", -3.05, 1.53, 0.03], ["Al", -1.54, -0.03, 3.05], ["Y", -1.54, -0.02, -3.1], ["Y", 3.1, 1.54, 0.02], ["Y", -3.1, -1.54, -0.01], ["Y", 0.02, 3.1, 1.54]], "+1": [["O", -0.38, 0.63, 1.84], ["O", 0.37, -0.64, -1.84], ["O", 1.85, -0.37, 0.64], ["O", -1.85, 0.37, -0.65], ["O", 0.66, 1.87, -0.37], ["O", -0.66, -1.88, 0.36], ["Al", -3.04, 1.52, 0.01], ["Al", 1.53, 0.02, -3.04], ["Al", -1.53, -0.02, 3.04], ["Al", 3.04, -1.53, -0.01], ["Al", -0.01, 3.05, -1.52], ["Al", 0.01, -3.05, 1.52], ["Y", 3.05, 1.52, 0.01], ["Y", 0.02, 3.06, 1.51], ["Y", -3.05, -1.53, -0.01], ["Y", 1.53, 0.01, 3.06]], "0": [["O", 0.69, 1.89, -0.38], ["O", -1.9, 0.37, -0.69], ["O", 1.89, -0.38, 0.69], ["O", 0.37, -0.69, -1.9], ["O", -0.38, 0.69, 1.9], ["O", -0.69, -1.9, 0.38], ["Y", 3.02, 1.5, 0.01], ["Y", 0.01, 3.02, 1.5], ["Y", -1.51, -0.01, -3.02], ["Y", -3.02, -1.51, -0.01], ["Y", 1.51, 0.01, 3.03], ["Y", -0.01, -3.03, -1.51], ["Al", 1.52, 0.0, -3.04], ["Al", -0.01, 3.04, -1.52], ["Al", 3.04, -1.52, 0.0], ["Al", -3.05, 1.52, 0.0]], "-1": [["O", -1.93, 0.39, -0.73], ["O", 1.93, -0.39, 0.73], ["O", -0.72, -1.94, 0.38], ["O", 0.72, 1.94, -0.39], ["O", 0.39, -0.84, -2.1], ["O", -0.39, 0.84, 2.1], ["Y", -2.99, -1.49, -0.01], ["Y", 2.99, 1.49, 0.01], ["Y", 1.48, 0.02, 3.01], ["Y", -1.48, -0.02, -3.01], ["Y", 0.01, 3.0, 1.51], ["Y", -0.01, -2.99, -1.51], ["Al", -3.05, 1.52, 0.0], ["Al", 3.06, -1.52, 0.0], ["Al", 0.0, 3.06, -1.52], ["Al", 0.0, -3.06, 1.52]], "-2": [["O", 0.52, -0.8, -2.05], ["O", -2.06, 0.51, -0.78], ["O", -0.78, -2.06, 0.51], ["O", 0.88, 2.11, -0.32], ["O", -0.32, 0.87, 2.12], ["O", 2.12, -0.33, 0.88], ["Y", -1.39, 0.05, -2.88], ["Y", -2.88, -1.4, 0.06], ["Y", 0.06, -2.9, -1.39], ["Y", 0.09, 3.03, 1.56], ["Y", 3.04, 1.55, 0.09], ["Y", 1.56, 0.08, 3.04], ["Al", 1.62, 0.06, -3.05], ["Al", -3.05, 1.61, 0.07], ["Al", 0.07, -3.06, 1.62], ["Al", 0.09, 3.16, -1.44]]}}}, "notes": {"on all the methods": ["Charges from +4 to −2 were calculated, in a supercell of 80 atoms whose images lie 10.4 Å apart. There, at one mean-value k-point, away from Γ, VASP relaxed 100 defect structures with PBEsol, and then, with r²SCAN, the best at each charge that the defect held. A relaxation stops, often at its first step in the second functional, once it is predicted to gain under 4 meV more in the first or 8 meV in the second (16 after its first step), and that gain is counted. One that runs out of steps may have up to 50 meV left. The size correction (after Kumagai and Oba) uses a static permittivity of 11.2. Of the structures in PBEsol, 24 began from random distortions on the reported site, at charges of +3, +2, +1, 0, −1 and −2. Where PBEsol left other forms near the best there, the lowest few were relaxed in r²SCAN too. That stage found no clearly lower state that is counted. Each of two sites of Al had its own search through the charges. The numbers here are for the site Al1, on which the defect costs least in r²SCAN, to within 0.1 eV, in mid-gap.", "The levels on the other site are only for information, and are from r²SCAN's energies in the first supercell, counted from HSE06's valence-band top. On Al2 it costs 2.34 eV more in mid-gap, and has (+3/+2) at 0.31 eV; (+2/+1) at 1.49 eV; (+1/0) at 2.56 eV; (0/−1) at 3.36 eV; (−1/−2) at 4.90 eV; (−2/−3) at 5.96 eV.", "An electron that might trap itself beside it wasn't sought.", "Only the nearest neighbours are listed, so longer bonds may be left out.", "An element's sites are numbered in the order in which the structure lists them.", "Every value leaves out spin–orbit coupling, which in r²SCAN hardly changes the host's gap.", "The host was relaxed with its symmetry kept. On a coarser k-mesh that both codes took, VASP's gap with the supercell's PAW files differs from our DFT code's in HSE06 by +0.012 eV (+0.2%).", "DD-RSH-CAM's share of exact exchange comes from the electronic permittivity in r²SCAN, and wasn't made self-consistent. Fitted to the screening in the random-phase approximation on r²SCAN's bands, its inverse range is 1.45 Å⁻¹.", "The search can still miss a lower structure. In 91 settled defects of a random sample, twelve further random starting structures at each charge that they held lowered the least energy at some Fermi level by over 0.1 eV in 11, in r²SCAN's first supercell. The median of those falls was 0.4 eV (17% of the gap), and the largest 1.9 eV. Counting unstable charges too, 27 of 424 states fell by over 0.1 eV. This record's values include no such further random structures.", "To scale any error here, 0.1 eV is 1.6% of this crystal's gap in HSE06. The tests and other runs of ours that the methods' notes cite mostly used earlier builds of the programs."], "on r²SCAN": ["Aligned by the mean electrostatic potential, HSE06's valence-band top lies 0.83 eV below r²SCAN's, and its conduction-band bottom 0.31 eV above r²SCAN's, whose gap is 5.12 eV with the supercell's settings. Unless it is said below, a deep level stays put while those edges move, so its depth changes by that edge's shift.", "With r²SCAN, VASP also relaxed the states that are stable or nearly so in a larger supercell, of 160 atoms whose images lie 12.0 Å apart, and corrected them likewise. That changed their energies by −0.05 eV at +3, +0.02 eV at +2, −0.01 eV at +1, −0.02 eV at 0, −0.07 eV at −1 and −0.13 eV at −2. The results include those changes, while the structures and the relaxation that follows a capture are the first cell's. Any other charge takes the change of the nearest one that was repeated. Counting from the valence-band top, the first cell alone gave (+3/+2) at 0.17 eV; (+2/+1) at 1.08 eV; (+1/0) at 2.11 eV; (0/−1) at 5.11 eV; (−1/−2) at 5.58 eV.", "At a charge of 0, it has 6 O at 2.05 Å, where Al had 6 O at 1.92 Å. At a charge of −1, with one unpaired electron and 83% of the atoms' spin on one Rh, it has 6 O at 2.10 to 2.30 Å, where Al had 6 O at 1.92 Å. At a charge of +1, with one unpaired electron and 72% of the atoms' spin on one Rh, it has 6 O at 1.98 to 2.02 Å, where Al had 6 O at 1.92 Å. At a charge of +2, with two unpaired electrons and 61% of the atoms' spin on one Rh, it has 6 O at 1.96 Å, where Al had 6 O at 1.92 Å. At a charge of −2, with two unpaired electrons and 84% of the atoms' spin on one Rh, it has 6 O at 2.26 to 2.32 Å, where Al had 6 O at 1.92 Å.", "At a charge of +1 the defect can capture an electron from the conduction-band bottom, which frees 4.16 eV. The atoms then move, by 1.2 amu^½ Å in mass-weighted distance, and give 0.84 eV to phonons, so the emission peaks at 3.33 eV. Of that relaxation, 0.42 eV is the correction for the cell's size, mostly for the ions' polarisation beyond it. The motion and its forces are only those within the cell. By the forces that set off that motion, the phonons' mean energy is 80 meV, and so the Huang–Rhys factor is 10. That makes the band 0.61 eV wide at half its height in the cold, and 0.64 eV at 300 K. The two states' parabolas cross 3.3 eV up, which is the classical barrier to capture without light. Any error in HSE06's gap passes into these energies. Stiff modes rule the phonons' mean energy, so the Huang–Rhys factor is a lower bound. This isn't the light of a transition within Rh's own d or f shells, which wasn't calculated. The electron is taken from its band's edge, though by this method it first traps itself in this crystal, by perhaps 0.25 eV, which would lower the zero-phonon line by as much. In our tests of an earlier version of this method in GaN, emission peaks were 0.15 to 0.9 eV too low, or 4 to 26% of its gap.", "At a charge of +2 at least one starting structure didn't settle, or moved atoms too far out for this cell, and is left out. Where Rh has a partly filled d or f shell, its levels are less sure, since r²SCAN misplaces such a shell. At a charge of +4 a state with four unpaired electrons lay lowest in PBEsol, but had some of its charge in a band. So the one that was kept, with no unpaired electrons, may be an excited state, and that charge more stable than it seems. That near the valence-band top, and at so high a charge, (+3/+2) may not lie in the gap at all, given the error of the correction for the cell's size.", "No formation energy is given at a charge of +4, where the spin that lay lowest in PBEsol had some of its charge in a band, so that the one that was kept may be an excited state.", "O₂ is taken as no richer than at 1000 K and 1 bar, and all else is at 0 K. With the Fermi level less than 1.74 eV above the valence-band top, or less than 0.85 eV below the conduction-band bottom, its energy is below zero, so it would form until it had pushed the Fermi level back.", "The size correction reaches 1.8 eV in the first supercell, so the energy at a charge of +3 is less sure. The level (+3/+2) lies inside r²SCAN's own valence band, and would leave the gap if it moved with that edge to HSE06's. By this method, the last hole at a charge of +3 is bound hardly more deeply, if at all, than one that traps itself in the perfect crystal, which gains 0.66 eV with its self-interaction avoided. So it may belong or pass to the host, and that charge may not be stable. Its structure at a charge of +3 isn't described here, and may differ by bonds that are broken or made. HSE06 often makes so wide a gap too narrow, by a few tenths of an eV or, in the widest, by over 2 eV, so levels may lie further from one edge or both than is given, and one just inside the true gap may be missed. The edges' error also passes into the formation energies of charged states, and of those with a shallow or localised carrier.", "The chemical potentials rest on energies at 0 K in r²SCAN, by our DFT code, of the elements, the host and any competing phases, each relaxed within its symmetry and searched for lower magnetic states in small cells. Those phases were picked from lists of known and predicted crystals by earlier calculations and learned potentials' estimates, so one may have been missed. Unmeasured cells that seem to be only the host with a little of the guest weren't counted.", "The formation energy depends only on the difference between the two chemical potentials, and other pairs may give the same.", "The potentials depend on a compound of which our lists have no measured structure. If it isn't really so stable, the defect would usually cost less."], "on HSE06": ["Our DFT code then relaxed the perfect cell and nine of the defect's structures in HSE06, on the same lattice. The perfect cell's atoms moved by up to 0.01 Å, which gained 0.02 eV, and the defect's structures were given the same moves beforehand. The valence-band top and the gap of 6.28 eV are HSE06's by our DFT code for the crystal's own cell, whose atoms were relaxed likewise, but on a k-mesh and with its symmetry kept. That widened the gap by 0.03 eV.", "At each structure's end our DFT code searched for a lower electronic state, with the net spin free. The atoms were held in that search, so it can miss a state that is lower only once they have moved. For the states that count it found none more than 0.03 eV lower.", "At a charge of +4 the defect was also relaxed from the structure and spin that it has in DD-RSH-CAM, which gave the state that counts, whose gain on relaxing is from there.", "With r²SCAN, VASP also relaxed the states that are stable or nearly so in a larger supercell, of 160 atoms whose images lie 12.0 Å apart, and corrected them likewise. That changed their energies by −0.05 eV at +3, +0.02 eV at +2, −0.01 eV at +1, −0.02 eV at 0, −0.07 eV at −1 and −0.13 eV at −2. HSE06 wasn't run in that cell, and its energies at those charges are given the same changes. Any other charge takes the change of the nearest one that was repeated.", "As the Fermi level rises through the gap, the defect's charge goes from +2 to +1, then 0, then −1, then −2. (+2/+1) lies 0.55 eV above the valence-band top and 5.73 eV below the conduction-band bottom. (+1/0) lies 1.82 eV above the valence-band top and 4.46 eV below the conduction-band bottom. (0/−1) lies 4.93 eV above the valence-band top and 1.36 eV below the conduction-band bottom. (−1/−2) lies 5.50 eV above the valence-band top and 0.78 eV below the conduction-band bottom.", "Counting from the valence-band top, the study from r²SCAN's energies, in HSE06's gap of 6.25 eV on r²SCAN's structure, has (+3/+2) at 0.24 eV; (+2/+1) at 1.05 eV; (+1/0) at 2.09 eV; (0/−1) at 5.06 eV; (−1/−2) at 5.52 eV.", "At a charge of 0, it has 6 O at 2.03 Å, where Al had 6 O at 1.93 Å. At a charge of +1, with one unpaired electron and 72% of the atoms' spin on one Rh, it has 6 O at 1.96 to 2.01 Å, where Al had 6 O at 1.93 Å. At a charge of −1, with one unpaired electron and 78% of the atoms' spin on one Rh, it has 6 O at 2.08 to 2.28 Å, where Al had 6 O at 1.93 Å. At a charge of +2, with two unpaired electrons and 60% of the atoms' spin on one Rh, it has 6 O at 1.94 Å, where Al had 6 O at 1.93 Å. At a charge of −2, with two unpaired electrons and 82% of the atoms' spin on one Rh, it has 6 O at 2.26 to 2.29 Å, where Al had 6 O at 1.93 Å.", "The defect's own relaxation in HSE06 gained 0.16 eV at +4, 0.12 eV at +3, 0.07 eV at +2, 0.05 eV at +1, 0.04 eV at 0, 0.03 eV at −1 and 0.03 eV at −2.", "At a charge of +1 the defect can capture an electron from the conduction-band bottom, which frees 4.46 eV. The atoms then move, by 1.3 amu^½ Å in mass-weighted distance, and give 0.86 eV to phonons, so the emission peaks at 3.60 eV. Of that relaxation, 0.43 eV is the correction for the cell's size, mostly for the ions' polarisation beyond it. The motion and its forces are only those within the cell. By the forces that set off that motion, the phonons' mean energy is 82 meV, and so the Huang–Rhys factor is 10. That makes the band 0.63 eV wide at half its height in the cold, and 0.65 eV at 300 K. The two states' parabolas cross 3.8 eV up, which is the classical barrier to capture without light. Any error in HSE06's gap passes into these energies. Stiff modes rule the phonons' mean energy, so the Huang–Rhys factor is a lower bound. This isn't the light of a transition within Rh's own d or f shells, which wasn't calculated. This hybrid's light, as it's calculated here, wasn't checked against measurement.", "At a charge of +2 at least one starting structure didn't settle, or moved atoms too far out for this cell, and is left out. Where Rh has a partly filled d or f shell, its levels are less sure, since its starting structures and spins come from semilocal functionals, and a hybrid too can misplace such a shell.", "HSE06 often makes so wide a gap too narrow, by a few tenths of an eV or, in the widest, by over 2 eV, so levels may lie further from one edge or both than is given, and one just inside the true gap may be missed."], "on DD-RSH-CAM": ["Our DFT code then relaxed the perfect cell and eight of the defect's structures in DD-RSH-CAM, on the same lattice. The perfect cell's atoms moved by up to 0.02 Å, which gained 0.08 eV, and the defect's structures were given the same moves beforehand. The valence-band top and the gap of 8.08 eV are DD-RSH-CAM's by our DFT code for the crystal's own cell, whose atoms were relaxed likewise, but on a k-mesh and with its symmetry kept. That widened the gap by 0.01 eV. DD-RSH-CAM's share of exact exchange falls from 100% at short range to 29% at long range, which is the inverse of the crystal's electronic permittivity, and is half way between at 0.3 Å.", "At a charge of +4 the last holes include some on the host's atoms, up to 4.6 Å from the guest. Their level of 0.78 eV is hardly deeper, if at all, than that of a hole in the perfect crystal, which we estimate at 1.41 eV. So that charge isn't counted. Whether a charge more positive than +2 is stable isn't known.", "At each structure's end our DFT code searched for a lower electronic state, with the net spin free. The atoms were held in that search, so it can miss a state that is lower only once they have moved. At a charge of +4 the state that counts is that search's, with four unpaired electrons, and lies 3.34 eV below the state with no net spin from which the search began, which is part of its gain on relaxing.", "With r²SCAN, VASP also relaxed the states that are stable or nearly so in a larger supercell, of 160 atoms whose images lie 12.0 Å apart, and corrected them likewise. That changed their energies by −0.05 eV at +3, +0.02 eV at +2, −0.01 eV at +1, −0.02 eV at 0, −0.07 eV at −1 and −0.13 eV at −2. DD-RSH-CAM wasn't run in that cell, and its energies at those charges are given the same changes. Any other charge takes the change of the nearest one that was repeated.", "As the Fermi level rises through the gap, the defect's charge seems to go from +4 to +2, then +1, then 0, then −1, then −2. (+4/+2) isn't settled, and came out 0.78 eV above the valence-band top and 7.30 eV below the conduction-band bottom. It takes more than one electron at once (negative U), and there the charge +3 lies 0.64 eV higher. (+2/+1) lies 1.30 eV above the valence-band top and 6.78 eV below the conduction-band bottom. (+1/0) lies 2.69 eV above the valence-band top and 5.38 eV below the conduction-band bottom. (0/−1) lies 5.88 eV above the valence-band top and 2.20 eV below the conduction-band bottom. (−1/−2) lies 6.49 eV above the valence-band top and 1.59 eV below the conduction-band bottom.", "Counting from the valence-band top, the study from r²SCAN's energies, in HSE06's gap of 6.3 eV, has (+3/+2) at 0.24 eV; (+2/+1) at 1.05 eV; (+1/0) at 2.09 eV; (0/−1) at 5.06 eV; (−1/−2) at 5.52 eV. That puts (+3/+2) 6.02 eV, (+2/+1) 5.20 eV, (+1/0) 4.16 eV, (0/−1) 1.20 eV and (−1/−2) 0.74 eV below HSE06's conduction-band bottom.", "At a charge of 0, it has 6 O at 2.02 Å, where Al had 6 O at 1.92 Å. At a charge of +1, with one unpaired electron and 81% of the atoms' spin on one Rh, it has 6 O at 1.94 to 1.99 Å, where Al had 6 O at 1.92 Å. At a charge of −1, with one unpaired electron and 82% of the atoms' spin on one Rh, it has 6 O at 2.08 to 2.29 Å, where Al had 6 O at 1.92 Å. At a charge of +2, with two unpaired electrons and 69% of the atoms' spin on one Rh, it has 6 O at 1.91 Å, where Al had 6 O at 1.92 Å. At a charge of −2, with two unpaired electrons and 85% of the atoms' spin on one Rh, it has 6 O at 2.29 Å, where Al had 6 O at 1.92 Å.", "The defect's own relaxation in DD-RSH-CAM gained 3.56 eV at +4, 0.36 eV at +3, 0.17 eV at +2, 0.09 eV at +1, 0.05 eV at 0, 0.03 eV at −1 and 0.06 eV at −2.", "At a charge of +1 the defect can capture an electron from the conduction-band bottom, which frees 5.38 eV. The atoms then move, by 1.4 amu^½ Å in mass-weighted distance, and give 0.98 eV to phonons, so the emission peaks at 4.40 eV. Of that relaxation, 0.44 eV is the correction for the cell's size, mostly for the ions' polarisation beyond it. The motion and its forces are only those within the cell. By the forces that set off that motion, the phonons' mean energy is 87 meV, and so the Huang–Rhys factor is 11. That makes the band 0.69 eV wide at half its height in the cold, and 0.71 eV at 300 K. The two states' parabolas cross 4.9 eV up, which is the classical barrier to capture without light. Any error in DD-RSH-CAM's gap passes into these energies. Stiff modes rule the phonons' mean energy, so the Huang–Rhys factor is a lower bound. This isn't the light of a transition within Rh's own d or f shells, which wasn't calculated. This hybrid's light, as it's calculated here, wasn't checked against measurement.", "At a charge of +2 at least one starting structure didn't settle, or moved atoms too far out for this cell, and is left out. Where Rh has a partly filled d or f shell, its levels are less sure, since its starting structures and spins come from semilocal functionals, and a hybrid too can misplace such a shell.", "In our tests on oxides of Zn, Cd or main-group metals, DD-RSH-CAM's gap was usually wider than the measured one, in nine of them by 0.7 eV on average. So this gap may be too wide, and levels may lie nearer one edge or both than is given.", "The search can miss holes that are trapped on separate anions, and the hybrid was given a further start for them only where its notes say so, on one choice of atoms. So a state with several holes may lie lower than any here, by some tenths of an eV or more, which would move or add levels on the valence band's side.", "No charge more positive than +4 was calculated, though it may reach one, so a level may be missing, and the formation energy too high."]}, "run_times": ["HSE06 single point, with a search for lower states, in our DFT code, 2 runs (80 atoms): 145 to 205 s each on 8 vCPUs (AMD EPYC).", "HSE06 relaxation, with a search for lower states, in our DFT code, 11 runs (80 atoms): 130 to 4,532 s each on 8 vCPUs (AMD EPYC, Intel Xeon).", "HSE06 band edges of the host in our DFT code (80 atoms): 66 s on 16 vCPUs (AMD EPYC).", "HSE06 relaxation of the host's own cell in our DFT code (80 atoms): 94 s on 8 vCPUs (AMD EPYC).", "HSE06 band edges of the host in our DFT code (80 atoms): 434 s on 8 vCPUs (Intel Xeon).", "DD-RSH-CAM single point, with a search for lower states, in our DFT code, 2 runs (80 atoms): 276 to 325 s each on 8 vCPUs (AMD EPYC, Intel Xeon).", "DD-RSH-CAM relaxation, with a search for lower states, in our DFT code, 10 runs (80 atoms): 237 to 4,728 s each on 8 vCPUs (AMD EPYC, Intel Xeon).", "DD-RSH-CAM band edges of the host in our DFT code (80 atoms): 80 s on 16 vCPUs (AMD EPYC).", "DD-RSH-CAM relaxation of the host's own cell in our DFT code (80 atoms): 570 s on 8 vCPUs (Intel Xeon).", "DD-RSH-CAM band edges of the host in our DFT code (80 atoms): 540 s on 8 vCPUs (Intel Xeon).", "HSE06 single point of a reference in our DFT code, 2 runs (1 atoms): 11 to 18 s each on 8 vCPUs (AMD EPYC).", "r²SCAN single point, with a search for lower states, in our DFT code, 7 runs (80 atoms): 51 to 572 s each on 8 vCPUs (AMD EPYC, Intel Xeon).", "r²SCAN single point of a reference in our DFT code, 2 runs (1 atoms): 3 s each on 8 vCPUs (AMD EPYC).", "G₀W₀ of the host in our DFT code (80 atoms): 156 s on 16 vCPUs (Intel Xeon).", "G₀W₀ of a doped supercell in our DFT code (80 atoms): 47 s on 16 vCPUs (AMD EPYC)."]}